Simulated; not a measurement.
{"kind": "the pinning of a ferroelectric domain wall by a point defect", "material": "GaN", "phase": "wurtzite (P6₃mc), whose non-polar parent has flat hexagonal layers. That phase is assumed, and needn't be the stable one, nor switch in practice", "condition": "on its own relaxed lattice", "wall": "180° wall on (10-10), the zigzag inversion boundary IDB*", "defect": "Zr in place of Ga, with a charge of +1", "site": "at (0.333, 0.667, 0) of the non-polar parent's cell", "method": "Plane-wave PAW DFT at 0 K, with no applied field and no zero-point energy, in our DFT code, whose builds are named with the runs below. The main method is r²SCAN+rVV10, on whose forces the structures were relaxed. The periodic cell has 216 sites and two walls, and is 25 Å long. Its vectors are held at the clean cell's, midway through a step. The defect repeats every 9.5 Å along the wall, one to 99 Å², and every energy is for that area. A uniform background balances its charge, with no correction. Its images make a charged sheet, whose field can attract a wall that is more polarisable than a domain. One wall was put at 4 places, 2.8 Å apart. At each, the defect began on its own site, wherever the switching had carried that, and its diffusion wasn't searched. Deep in a domain the defect lies 7.3 Å or more from either wall. Each time DFT relaxed it, the learned potential PET-MAD then relaxed 11 shaken copies, and DFT tried the lowest other forms that it found, and those from the wall's other places, if any. A wall's stated distance leaves out any slide or lean of under a fifth of a step. At its lowest place, the host's moves and any empty site count from a clean cell whose wall lies only about there, which can shift them by 0.1 Å or more. A climbing elastic band joins each place to the next. It began on the clean wall's path, and on another too where PET-MAD found a lower one from other orders of the moving rows. The wall was held flat, so that all the rows of atoms in one plane reverse together, and PET-MAD proposed the band's steps. A wall that moves row by row meets lower barriers. The values in r²SCAN, PBEsol, LDA and HSE06 are single points on the main method's structures, stretched to each one's own lattice, which tend to agree better than separate relaxations would. Our DFT code's energies are on a shifted 2×2×1 k-mesh, at a cutoff of 540 eV (510 in HSE06). Its search for lower electronic states was on for each of those points, which were closed shells, without spin.", "numerical_checks": "For 55 cases in AlN, GaN and ZnO, a cell of 1.5 or 2 times the area, with longer columns, changed 54 bindings by 0.012 eV on average (7% of their mean size, and 0.15 eV at most, though some under 0.04 eV rose by half or more), and one by 0.22 eV, or 46% (GaN's N vacancy with a charge of +3, which took another form in the wider cell). But the barrier through the defect, less the clean wall's, fell in 46 of the 47 that have one, on average by about 100% of its mean size, and in nine enough to change its sign. For three defects in PbTiO₃, at 2.25 times the area, those two changes were 27% and 87%. For six at HfO₂'s Pbca wall, at twice the area, they were 7% and 104%, and for a charged vacancy the second changed sign. At another of HfO₂'s (010) walls three bindings fell by 8 to 38%, most for a charged vacancy that had held the wall partway through a step. So barriers, and such bindings, hold only for the cell that is named. Other walls of fluorites, and the niobates, hadn't been compared so. In 16 cases VASP's bindings on the same structures differed by 4% on average. Three times as many shaken copies changed none of 15 defects in AlN, HfO₂ and PbTiO₃ by over 1 meV, but shakes can miss a lower form altogether. Only fluorites can have had such starts, and the method says if they did. ", "series": ["The 180° wall on (10-10), the zigzag inversion boundary IDB*, in GaN, on its own relaxed lattice, with a defect at (0.333, 0.667, 0) of the non-polar parent's cell, in a supercell of 216 sites, changing the defect"], "lab_check": "No measured barrier or binding energy was found, nor any directly measured wall energy, so those are unchecked. The main method met five of six marks on walls' structure and gap, which were set beforehand. At GaN's (10-10) wall one domain's Ga layers lie 7.5 pm along c from the other's N layers, against a measured 8 ± 1 (7% less), and the wall expands by 4.7 pm, against 0 ± 4, which is the miss (1.7% of the planes' spacing; Labat et al., doi:10.1021/acsnano.5b03857). That plane is lower than (11-20), as is seen. The gap there is unchanged within 0.4%, where luminescence suggests a fall of 0.55% (arXiv:1607.04036). That met its mark only barely, so small changes of a gap shouldn't be trusted. In GaN with 31% Sc, the steps between facing columns are 2% larger for the metals, and 15% smaller for N, than those imaged in a film that its authors modelled at that share (arXiv:2312.08645).", "frame": "The wall lies in the xy plane, with the domain A above it and B below, and a step moves it upwards, so that B grows. From the non-polar parent, A's cations are shifted against its anions towards +x, and B's towards −x, and at a 90° wall both towards +z as well. A row is a line of atoms along x.", "meanings": "The binding energy is how far the lowest of the wall's places lies below the defect deep in the domain that it prefers. It's about zero or negative for a defect that repels the wall. The highest climb is the largest rise from any place to a later one as the wall passes, where steps beyond those calculated are taken to have the clean barrier.", "binding_energy_eV": {"r²SCAN+rVV10": 0.077, "r²SCAN": 0.072, "PBEsol": 0.079, "LDA": 0.095, "HSE06": 0.075}, "energy_deep_in_B_less_that_deep_in_A_eV": {"r²SCAN+rVV10": 0.0, "r²SCAN": 0.0, "PBEsol": 0.0, "LDA": 0.0, "HSE06": 0.0}, "clean_wall's_barrier_eV": {"r²SCAN+rVV10": 3.439, "r²SCAN": 3.418, "PBEsol": 3.305, "LDA": 3.459, "HSE06": 3.425}, "barrier_of_the_step_through_the_defect_upwards_and_downwards_eV": {"r²SCAN+rVV10": [3.003, 2.997], "r²SCAN": [2.979, 2.983], "PBEsol": [2.852, 2.849], "LDA": [3.004, 2.981], "HSE06": [2.973, 2.977]}, "highest_climb_to_pass_the_defect_upwards_and_downwards_eV": {"r²SCAN+rVV10": [3.56, 3.516], "r²SCAN": [3.532, 3.49], "PBEsol": [3.421, 3.384], "LDA": [3.594, 3.554], "HSE06": [3.543, 3.5]}, "agreement": "The methods agree on the sign of the defect's binding energy to the wall, and span 24% of the largest value. The methods agree on the sign of the barrier of the step through the defect, as the mean of its two directions, less the clean wall's, and span 6% of the largest value. The methods agree on the sign of the highest climb to pass the defect, in the harder direction, less the clean wall's barrier, and span 16% of the largest value.", "as_the_wall_passes": {"states": ["defect deep in A", "wall 3.7 Å below the defect", "top of band 1", "wall 0.9 Å below the defect", "top of band 2", "wall 1.8 Å above the defect", "top of band 3", "wall 4.6 Å above the defect", "defect deep in B"], "energies_eV": {"r²SCAN+rVV10": [0.0, 0.021, 3.401, -0.077, 2.926, -0.072, 3.483, -0.011, 0.0], "r²SCAN": [0.0, 0.02, 3.381, -0.068, 2.912, -0.072, 3.461, -0.011, 0.0], "PBEsol": [0.0, 0.019, 3.265, -0.079, 2.773, -0.076, 3.343, -0.01, 0.0], "LDA": [0.0, 0.019, 3.421, -0.095, 2.908, -0.073, 3.499, -0.01, 0.0], "HSE06": [0.0, 0.023, 3.387, -0.071, 2.902, -0.075, 3.468, -0.011, 0.0]}}, "in_r²SCAN+rVV10": {"clean_wall_energy_mJ_per_m2": 343, "single_domain": {"lattice_Å": {"a": 3.177, "c": 5.174}, "change_of_polarisation_as_the_wall_passes_by_Berry_phases_µC_per_cm2": 268.4}, "deep_in_A": {"Zr in place of Ga": {"distances_to_the_nearest_counter_ions_Å": [2.05, 2.05, 2.05, 2.06, 3.12], "Bader_charge": 2.31}, "furthest_move_of_a_host_atom": "N, by 0.13 Å"}, "deep_in_B": {"Zr in place of Ga": {"distances_to_the_nearest_counter_ions_Å": [2.05, 2.05, 2.05, 2.06, 3.12], "Bader_charge": 2.31}, "furthest_move_of_a_host_atom": "N, by 0.12 Å"}, "at_the_lowest_of_the_wall's_places": {"Zr in place of Ga": {"distances_to_the_nearest_counter_ions_Å": [2.04, 2.04, 2.05, 2.1, 2.96], "Bader_charge": 2.32}, "furthest_move_of_a_host_atom": "N, by 0.14 Å"}}, "from_the_last_filled_level_to_the_first_empty_one_on_the_k-mesh_deep_in_A_deep_in_B_and_at_the_lowest_place_eV": {"about": "The charged sheet bends the bands across this cell, which can narrow these by 1 eV or more, and in a squat cell its images can widen them. So they're neither the crystal's gap nor a lone defect's level.", "r²SCAN+rVV10": [3.14, 3.14, 3.1], "HSE06": [3.96, 3.96, 3.92], "with_the_walls_and_no_defect": {"r²SCAN+rVV10": 3.28, "HSE06": 4.11}}, "structure_in_r²SCAN+rVV10": {"about": "The atoms within 3.9 Å of the defect at the lowest of the wall's places, in Å from it.", "atoms": ["Zr 0.000 0.000 0.000", "N -0.535 -1.701 0.994", "N -0.535 1.702 0.994", "N 0.044 0.001 -2.045", "N 2.096 0.001 0.016", "Ga 2.056 0.001 -1.961", "N -2.964 0.001 0.012", "Ga -2.492 -1.637 0.945", "Ga -2.492 1.638 0.945", "Ga 0.130 -3.225 0.033", "Ga 0.131 3.226 0.033", "Ga 0.153 -1.618 2.827", "Ga 0.153 1.619 2.827", "Ga 2.746 -1.604 0.921", "Ga 2.746 1.605 0.921", "Ga -0.582 -1.629 -2.870", "Ga -0.582 1.631 -2.870", "Ga -3.128 0.001 -1.949", "N 0.058 -3.171 -1.909", "N 0.059 3.173 -1.909", "N -0.498 0.001 3.670", "N 2.094 -1.589 2.752", "N 2.094 1.591 2.752", "N 2.105 -3.177 0.023", "N 2.105 3.178 0.023"]}, "run_times": ["r²SCAN+rVV10 relaxation of the unit cell in our DFT code, with starts or steps proposed by the learned potential PET-MAD, and its Berry phases (4 atoms): 25 s on 8 vCPUs (AMD EPYC).", "r²SCAN+rVV10 relaxations and elastic bands of a clean wall in our DFT code, with starts or steps proposed by the learned potential PET-MAD (36 atoms): 317 s on 8 vCPUs (AMD EPYC).", "r²SCAN+rVV10 single points in our DFT code, with a search for lower electronic states (36 atoms): 57 s on 8 vCPUs (AMD EPYC).", "r²SCAN+rVV10 relaxations and elastic bands of the clean wall in the defect's cell, in our DFT code, with starts or steps proposed by the learned potential PET-MAD (216 atoms): 1,372 s on 32 vCPUs (AMD EPYC).", "r²SCAN+rVV10 relaxations of the defect with the wall at one place, in our DFT code, with starts or steps proposed by the learned potential PET-MAD, 6 runs (216 atoms): 114 to 164 s each on 16 vCPUs (AMD EPYC).", "r²SCAN+rVV10 relaxations in our DFT code, where the defect's forms at the wall's places differed, from each other's: 4 s on 16 vCPUs (AMD EPYC).", "r²SCAN+rVV10 elastic bands of one step of the wall, in our DFT code, with starts or steps proposed by the learned potential PET-MAD, 3 runs (216 atoms): 1,070 to 1,390 s each on 16 vCPUs (AMD EPYC).", "r²SCAN+rVV10 single points in our DFT code, with a search for lower electronic states, 2 runs (216 atoms): 288 to 1,020 s each on 16 vCPUs (AMD EPYC).", "r²SCAN relaxation of the unit cell in our DFT code, with starts or steps proposed by the learned potential PET-MAD, and its Berry phases (4 atoms): 25 s on 8 vCPUs (AMD EPYC).", "r²SCAN single points in our DFT code, with a search for lower electronic states, 2 runs (216 atoms): 179 to 867 s each on 16 vCPUs (AMD EPYC).", "PBEsol relaxation of the unit cell in our DFT code, with starts or steps proposed by the learned potential PET-MAD, and its Berry phases (4 atoms): 22 s on 8 vCPUs (AMD EPYC).", "PBEsol single points in our DFT code, with a search for lower electronic states, 2 runs (216 atoms): 154 to 301 s each on 16 vCPUs (AMD EPYC).", "LDA relaxation of the unit cell in our DFT code, with starts or steps proposed by the learned potential PET-MAD, and its Berry phases (4 atoms): 28 s on 8 vCPUs (AMD EPYC).", "LDA single points in our DFT code, with a search for lower electronic states, 2 runs (216 atoms): 149 to 280 s each on 16 vCPUs (AMD EPYC).", "HSE06 relaxation of the unit cell in our DFT code, with starts or steps proposed by the learned potential PET-MAD (4 atoms): 28 s on 8 vCPUs (AMD EPYC).", "HSE06 single points in our DFT code, with a search for lower electronic states, 2 runs (216 atoms): 109 to 209 s each on one H200."]}